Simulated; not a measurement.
{"material": "amorphous Si₈₈Al₁₂ oxynitride with 69% N", "family": "silicate glasses and oxynitrides", "design": {"base": "Si", "second": "Al", "second_percent": 12, "third": null, "third_percent": 0, "fourth": null, "fourth_percent": 0, "nitrogen": 69}, "nominal_atomic_percent": {"Al": 4.91, "N": 40.75, "O": 18.31, "Si": 36.03}, "method": "One cell of this glass, which learned potentials quenched from the melt and DFT then relaxed. One cell's values scatter about the glass's. Springs kept the hot anions from pairing. So fast a quench leaves more disorder than a real glass has, and the composition may really crystallise or unmix. VASP then calculated the cells in r²SCAN+rVV10 at one k-point, without spin. A cell counts as relaxed if no force is over 0.15 eV/Å. A learned potential proposes how the ions follow a strain or a field, and directions in which it slides are pinned. That can leave one cell's modulus a fifth too high. The moduli are Voigt's averages, an upper bound. Neighbours are counted within 1.32 times the cation's usual distance to its three nearest anions, and their means are over the cations. The mean bond length averages each kind of bond's median. The formation energy is from the elements' crystals and molecules, whose runs had their own cutoff and k-meshes, with no correction. The electrons' responses are plain r²SCAN's. The spectrum is of independent electrons on a finer mesh, with the empty bands raised by HSE06's shift. Tauc's line is fitted where α is 30,000 to 200,000 per cm, and no gap is given where it ends well below the cells' lowest transitions. The index is at 633 nm, from ε∞ in a finite field, with that spectrum's dispersion.", "check_against_measurements": {"summary": "Against measurements on dense films and bulk glasses of oxides and oxynitrides, this method's mean error, and its root-mean-square error in a change, were: density 1% low and 5% (45 cases); Young's modulus 18% low and 21% (29 cases); index 1% high and 3% (34 cases); dielectric constant κ 3% low and 37% (76 cases); Tauc gap 13% low and 23% (31 cases, and 1 with no value). Over amorphous materials of all sorts, they were 1% high and 2% for 50 bond lengths, and 1% high and 13% for 53 coordination numbers. No formation energy or thermal conductivity was compared.", "properties": {"density": {"bar": "met", "least_change_taken_as_resolved": "12%"}, "Young's modulus": {"bar": "missed, with an error in a change of 21% (23% among films), against a bar of 11% and 64% for predicting no change", "least_change_taken_as_resolved": "26%"}, "refractive index": {"bar": "missed, with an error in a change of 4.1% among films, against a bar of 3.5% and 19% for predicting no change", "least_change_taken_as_resolved": "7%"}, "dielectric constant κ": {"bar": "missed, with an error in a change of 37% (45% among films), against a bar of 15% and 90% for predicting no change", "least_change_taken_as_resolved": "45%"}, "Tauc gap": {"bar": "missed, with an error in a change of 23%, against a bar of 9% and 39% for predicting no change", "least_change_taken_as_resolved": "26%"}, "mean bond length": {"bar": "missed, with an error in a change of 2.7% among films, against a bar of 2% and 22% for predicting no change", "least_change_taken_as_resolved": "4%"}, "mean coordination number": {"bar": "missed, with an error in a change of 13% (15% among films), against a bar of 10% and 69% for predicting no change", "least_change_taken_as_resolved": "17%"}}}, "atoms_in_the_cell": {"Al": 5, "N": 41, "O": 18, "Si": 36}, "density_g_per_cm3": 2.903, "youngs_modulus_gpa": 203.026, "mean_coordination": 4.024, "mean_bond_length_angstrom": 1.73, "formation_energy_ev_per_atom": -1.634, "static_dielectric_constant": 7.705, "refractive_index": 1.875, "tauc_gap_ev": 5.253, "bulk_modulus_gpa": 130.873, "shear_modulus_gpa": 81.77, "electronic_dielectric_constant": 3.434, "hse06_gap_between_levels_at_gamma_ev": 3.416, "failures": [], "structure_from_the_learned_potential": {"cubic_cell_side_angstrom": 10.481, "positions_angstrom": {"Al": [[5.682, 5.657, 0.755], [3.019, 9.141, 8.332], [7.415, 9.642, 1.814], [8.683, 8.598, 8.074], [0.591, 4.868, 9.035]], "N": [[9.552, 9.827, 9.162], [2.816, 10.388, 1.947], [4.743, 3.372, 8.944], [7.362, 2.036, 5.158], [1.006, 5.541, 7.392], [5.376, 8.135, 4.539], [4.757, 1.369, 0.525], [6.745, 8.671, 8.028], [4.853, 0.17, 3.386], [7.232, 2.511, 9.986], [10.225, 1.713, 5.155], [0.101, 10.261, 1.486], [10.434, 9.014, 4.093], [1.01, 1.242, 7.814], [1.83, 3.577, 9.501], [8.845, 1.98, 7.658], [6.417, 2.379, 2.307], [9.299, 5.838, 1.228], [1.699, 5.173, 2.378], [9.294, 4.392, 9.208], [6.513, 6.52, 2.17], [4.044, 4.794, 0.751], [2.807, 8.579, 4.28], [3.747, 9.386, 9.941], [3.77, 2.868, 2.861], [9.072, 10.309, 6.569], [8.819, 2.505, 2.572], [8.128, 0.491, 0.884], [7.027, 3.74, 7.461], [2.427, 4.113, 4.762], [4.28, 5.617, 3.533], [3.514, 6.478, 6.112], [1.989, 1.115, 0.064], [9.832, 7.895, 6.758], [7.31, 4.34, 4.372], [10.173, 4.221, 4.023], [0.898, 6.503, 4.853], [5.028, 4.127, 6.053], [1.207, 2.054, 2.916], [4.241, 8.049, 2.018], [8.67, 8.345, 1.804]], "O": [[2.133, 7.788, 8.025], [8.133, 6.988, 9.218], [4.186, 9.135, 6.956], [1.181, 9.914, 6.118], [0.802, 7.618, 2.274], [8.718, 6.537, 3.769], [5.415, 7.162, 10.096], [6.13, 10.329, 5.916], [7.379, 9.871, 3.57], [6.126, 9.354, 0.729], [3.403, 5.499, 8.628], [5.849, 6.002, 7.929], [10.141, 1.68, 9.968], [0.983, 6.094, 10.292], [9.102, 5.445, 6.106], [2.522, 1.513, 5.27], [5.557, 0.727, 8.393], [7.024, 5.089, 10.375]], "Si": [[3.679, 9.409, 2.981], [6.682, 3.552, 5.802], [5.62, 1.971, 9.586], [10.429, 6.368, 6.371], [8.546, 5.549, 10.17], [8.208, 6.784, 2.248], [5.2, 7.046, 3.117], [1.172, 5.023, 4.039], [7.717, 2.053, 1.177], [1.222, 2.024, 9.375], [6.502, 7.184, 8.778], [5.479, 4.4, 7.742], [1.419, 0.826, 1.708], [2.5, 6.305, 7.533], [3.891, 5.043, 5.136], [1.256, 7.895, 3.981], [4.887, 1.665, 2.279], [10.192, 2.552, 3.585], [1.156, 1.081, 6.058], [0.589, 6.07, 1.351], [9.798, 0.627, 8.07], [3.421, 0.316, 0.361], [3.415, 4.221, 9.691], [8.8, 5.124, 4.548], [10.082, 8.941, 2.42], [3.934, 8.026, 5.509], [9.57, 0.201, 0.143], [2.54, 2.544, 3.991], [8.167, 3.195, 8.632], [10.167, 9.242, 5.791], [7.462, 2.79, 3.581], [8.719, 1.444, 6.017], [4.844, 8.492, 0.463], [5.768, 9.903, 7.42], [3.415, 4.613, 2.32], [6.022, 9.82, 4.377]]}}, "structure_relaxed_by_dft": {"cubic_cell_side_angstrom": 10.474, "positions_angstrom": {"Al": [[5.679, 5.648, 0.744], [3.044, 9.094, 8.341], [7.421, 9.64, 1.818], [8.683, 8.606, 8.052], [0.596, 4.871, 9.032]], "N": [[9.569, 9.811, 9.153], [2.819, 10.38, 1.936], [4.736, 3.367, 8.942], [7.355, 2.04, 5.158], [1.011, 5.518, 7.378], [5.373, 8.133, 4.531], [4.757, 1.372, 0.522], [6.748, 8.673, 8.029], [4.842, 0.171, 3.39], [7.225, 2.531, 9.988], [10.209, 1.703, 5.151], [0.1, 10.263, 1.493], [10.426, 9.006, 4.089], [0.988, 1.283, 7.799], [1.83, 3.577, 9.499], [8.804, 1.96, 7.665], [6.412, 2.359, 2.308], [9.298, 5.837, 1.224], [1.699, 5.172, 2.375], [9.295, 4.391, 9.193], [6.51, 6.517, 2.164], [4.041, 4.798, 0.75], [2.8, 8.576, 4.281], [3.759, 9.368, 9.939], [3.769, 2.866, 2.862], [9.056, 10.293, 6.566], [8.811, 2.5, 2.567], [8.116, 0.488, 0.862], [7.01, 3.738, 7.464], [2.423, 4.106, 4.754], [4.28, 5.605, 3.531], [3.514, 6.47, 6.098], [1.991, 1.105, 0.05], [9.822, 7.882, 6.75], [7.292, 4.339, 4.369], [10.153, 4.214, 4.015], [0.888, 6.495, 4.845], [5.024, 4.13, 6.049], [1.21, 2.051, 2.915], [4.22, 8.028, 2.023], [8.67, 8.339, 1.787]], "O": [[2.124, 7.772, 8.004], [8.143, 6.992, 9.208], [4.194, 9.122, 6.953], [1.171, 9.912, 6.123], [0.804, 7.615, 2.269], [8.707, 6.54, 3.767], [5.418, 7.157, 10.088], [6.125, 10.326, 5.913], [7.38, 9.872, 3.568], [6.106, 9.344, 0.778], [3.419, 5.486, 8.609], [5.85, 6.011, 7.909], [10.132, 1.687, 9.971], [0.99, 6.104, 10.28], [9.09, 5.434, 6.103], [2.524, 1.507, 5.27], [5.542, 0.74, 8.382], [7.024, 5.104, 10.351]], "Si": [[3.671, 9.397, 2.981], [6.673, 3.552, 5.807], [5.62, 1.977, 9.583], [10.421, 6.355, 6.368], [8.552, 5.552, 10.15], [8.204, 6.781, 2.243], [5.196, 7.033, 3.117], [1.162, 5.014, 4.034], [7.712, 2.048, 1.171], [1.219, 2.026, 9.365], [6.508, 7.182, 8.771], [5.464, 4.406, 7.742], [1.424, 0.828, 1.701], [2.504, 6.287, 7.515], [3.883, 5.034, 5.128], [1.253, 7.885, 3.981], [4.878, 1.657, 2.279], [10.184, 2.542, 3.586], [1.151, 1.091, 6.059], [0.593, 6.068, 1.349], [9.79, 0.63, 8.069], [3.427, 0.314, 0.353], [3.413, 4.215, 9.689], [8.782, 5.121, 4.545], [10.072, 8.94, 2.418], [3.933, 8.017, 5.499], [9.566, 0.198, 0.14], [2.541, 2.539, 3.991], [8.159, 3.198, 8.631], [10.154, 9.232, 5.786], [7.452, 2.789, 3.576], [8.701, 1.438, 6.019], [4.838, 8.474, 0.479], [5.773, 9.903, 7.417], [3.415, 4.605, 2.32], [6.015, 9.819, 4.373]]}}, "run_times": ["melt and quench on the learned potential PET-MAD-S 1.6 (with VASP's single points, to correct its pressure), 6 runs (98 to 100 atoms): 7,780 to 8,192 s each on 4 vCPUs (AMD EPYC).", "r²SCAN+rVV10 relaxation in VASP, 6 runs (98 to 100 atoms): 182 to 319 s each on 16 vCPUs (AMD EPYC, Intel Xeon).", "r²SCAN response to a field in VASP, 4 runs (98 to 100 atoms): 637 to 1,089 s each on 16 vCPUs (AMD EPYC).", "r²SCAN+rVV10 force constants in VASP, 4 runs (98 to 100 atoms): 307 to 546 s each on 16 vCPUs (AMD EPYC, Intel Xeon).", "r²SCAN+rVV10 elastic constants in VASP, 6 runs (98 to 100 atoms): 488 to 797 s each on 16 vCPUs (AMD EPYC, Intel Xeon).", "HSE06 levels in VASP, 4 runs (98 to 100 atoms): 73 to 151 s each on 16 vCPUs (AMD EPYC, Intel Xeon).", "r²SCAN optical spectrum in VASP, 4 runs (98 to 100 atoms): 421 to 556 s each on 16 vCPUs (AMD EPYC)."]}